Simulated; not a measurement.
{"formula": "CuNbS3", "space_group": "Pnma", "property": "point defect", "of": {"defect": "Cl on S's site", "site": ["S", "4c", 0.4182, 0.25, 0.0986]}, "method": {"name": "r²SCAN supercell at one k-point, searched from several starting structures in PBEsol, corrected for its size, and set against HSE06's band edges", "program": "VASP 6.6.1, with our DFT code for the band edges and the permittivity, and pydefect 0.10.1 for the correction"}, "notes": ["Charges from +1 to −1 were calculated, in a supercell of 60 atoms whose images lie 9.5 Å apart. There, at one mean-value k-point, away from Γ, VASP relaxed twelve defect structures with PBEsol, and then, with r²SCAN, the best at each charge that the defect held. A relaxation stops, often at its first step in the second functional, once it is predicted to gain under 4 meV more in the first or 8 meV in the second, and that gain is counted. One that runs out of steps may have up to 50 meV left. The size correction (after Kumagai and Oba) uses a static permittivity of 9 to 55 by axis, from our DFT code's perturbation theory with r²SCAN. That functional gives this crystal a direct gap of only 0.54 eV, so the permittivity is a rough one, from a coarse k-mesh that avoids the points of high symmetry. Of three sites it is on the one that is lowest at a charge of +1, by 0.09 and 0.09 eV in PBEsol. Its other charges were started only there, and on another site its levels may differ.", "Only the nearest neighbours are listed, so longer bonds may be left out.", "The remaining notes are on the crystal's structure and ground state.", "r²SCAN puts Cu's and Ag's filled d levels too high, so such a compound's gap is typically 0.6 to 1.1 eV too narrow, and can close."], "caution": "Some of these results are doubtful; see the notes after them.", "values": {"host_band_gap_eV": 1.01, "stable_charges": [1, 0], "further_charges_may_be_stable": true, "transition_levels": [{"charges": "+1/0", "above_valence_band_eV": null, "below_conduction_band_eV": null}], "formation_energy_with_fermi_level_at_valence_band_top_eV": {"+1": -0.25, "0": null}, "formation_energy_with_fermi_level_in_mid_gap_eV": 0.26, "growth_for_these_energies": {"favours_the_defect": "most", "chemical_potentials_from_elements_at_0_K_eV": {"Cl": -1.24, "S": -0.29}, "in_equilibrium_with": ["solid Cu₃NbS₄ from the Materials Project", "solid NbS₂Cl₂ from the Materials Project", "solid CuNb₂S₄ from our own calculations"]}, "unpaired_electrons": {"+1": 0, "0": 1}}, "structure": {"cell": {"a": 9.542, "b": 3.512, "c": 11.926}, "sites": [["Cu", "4c", 0.2287, 0.25, 0.2132], ["Nb", "4c", 0.3944, 0.25, 0.8657], ["S", "4c", 0.277, 0.25, 0.3988], ["S", "4c", 0.4182, 0.25, 0.0986], ["S", "4c", 0.4157, 0.25, 0.6748]], "relaxed_in": "r²SCAN", "starting_structure": "a calculated one from the Open Quantum Materials Database"}, "ground_state": {"method": "r²SCAN", "program": "our DFT code", "energy_above_hull_meV_per_atom": 0, "magnetic_order": "none"}, "notes_on_the_results": {"notes": ["Aligned by the mean electrostatic potential, HSE06's valence-band top lies 0.43 eV below r²SCAN's, and its conduction-band bottom 0.09 eV above r²SCAN's, whose gap is 0.50 eV with the supercell's settings. Unless it is said below, a deep level stays put while those edges move, so its depth changes by that edge's shift.", "It isn't known whether the defect can turn negative.", "At a charge of +1, it has 1 Cu at 2.32 Å and 3 Nb at 2.69 to 2.94 Å, where S had 1 Cu at 2.27 Å and 3 Nb at 2.54 to 2.79 Å. At a charge of 0 the defect has the localised electron. It is shared by two Nb, which close from 3.42 to 3.28 Å and hold 32% and 17% of its orbital.", "The following capture's numbers are only for information, and aren't settled, since the energy of one of its two charges isn't. At a charge of 0 the defect can capture a hole from the valence-band top, which frees 0.83 eV. The atoms then move, by 2.0 amu^½ Å in mass-weighted distance, and give 0.26 eV to phonons, so the emission peaks at 0.56 eV. Of that relaxation, 0.09 eV is the correction for the cell's size, mostly for the ions' polarisation beyond it. The motion and its forces are only those within the cell. By the forces that set off that motion, the phonons' mean energy is 28 meV, and so the Huang–Rhys factor is 9.4. That makes the band 0.20 eV wide at half its height in the cold, and 0.29 eV at 300 K. The two states' parabolas cross 0.30 eV up, which is the classical barrier to capture without light. Any error in HSE06's gap passes into these energies.", "At a charge of −1 the extra electrons spread widely from each of the search's usual starting structures that settled in PBEsol, whose conduction band lies too low. So four distorted starting structures were relaxed again at a k-point where that band lies 0.24 eV higher. None gave a settled structure with those electrons localised in the gap. A DX centre isn't ruled out.", "At a charge of 0 the electron is loosely trapped. In our tests such ones came out up to 1.1 eV deeper than in HSE06, so that charge's energy and levels aren't settled.", "These numbers aren't settled, and are only for information. With the Fermi level at the valence-band top, the formation energy came out at 0.58 eV at a charge of 0. A localised carrier's energy is from an orbital of the distorted cell without it, and moves with its band edge from r²SCAN to HSE06. Counted from the valence-band top, the runs put the level (+1/0) at 0.83 eV.", "Cl₂ is taken as no richer than at 1000 K and 1 bar, and all else is at 0 K. With the Fermi level less than 0.25 eV above the valence-band top its energy is below zero, so it would form until it had pushed the Fermi level back."], "on_the_method": {"known_error": "Twenty donors' levels were 0.15 eV from measured ones on average, but the seven deeper than 0.1 eV were 0.4 off and the worst 1.4; formation energies were 0.5 eV off for Schottky and Frenkel pairs, nearly all in halides, and a like calculation of neutral oxygen vacancies was 0.8 eV off."}}, "run_times": {"this_property": ["Our DFT code, r²SCAN single point (20 atoms, 24 k-points): 18 s on 4 vCPUs (Intel Xeon).", "Our DFT code, HSE06 single point with band energies (20 atoms, 48 k-points, bands at 3 k-points): 2.5 min on 32 vCPUs (Intel Xeon).", "Our DFT code, r²SCAN single point with band energies (20 atoms, 48 k-points, bands at 4 k-points): 21 s on 4 vCPUs (Intel Xeon).", "Our DFT code, r²SCAN DFPT permittivity and Born charges with their ground state (20 atoms, 24 k-points): 5.8 min on 16 vCPUs (Intel Xeon).", "Our DFT code, r²SCAN DFPT Γ-point phonons with their ground state (20 atoms, 24 k-points): 45 min on 16 vCPUs (Intel Xeon).", "pydefect, finite-size charge corrections, 14 runs: 2 to 3 s each on 4 vCPUs (AMD EPYC), summing to 32 s.", "Its runs, timed or not, include those on the perfect crystal, and any on an element, but not those behind its hull of competing phases."]}}